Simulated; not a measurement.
{"formula": "Li2(UO2)3(P2O7)2", "space_group": "P-1", "property": "band gap", "method": {"name": "HSE06, without phonons or spin–orbit coupling, but for the values that name the coupling", "program": "dft"}, "notes": ["The change that spin–orbit coupling makes to the gap is from HSE06 made self-consistent with it.", "Coordinates of k are in the reciprocal axes of the conventional cell."], "values": {"band_gap_eV": 4.6, "gap_type": "indirect, but nearly direct", "valence_top_at": "zone-boundary point k = (0.5, −0.5, 0)", "conduction_bottom_at": "zone-boundary point k = (0, 0, 0.5)", "least_direct_gap_eV": 4.62, "least_direct_gap_at": "zone-boundary point k = (0.5, −0.5, 0)", "band_gap_with_spin_orbit_eV": 4.35, "least_direct_gap_with_spin_orbit_eV": 4.37}, "structure": {"cell": {"a": 5.339, "b": 6.741, "c": 12.587, "alpha": 95.19, "beta": 99.17, "gamma": 110.84}, "sites": [["Li", "2i", 0.3853, 0.4304, 0.1888], ["U", "1a", 0, 0, 0], ["U", "2i", 0.1165, 0.6549, 0.3689], ["P", "2i", 0.0087, 0.1692, 0.3567], ["P", "2i", 0.4792, 0.0776, 0.8142], ["O", "2i", 0.0145, 0.3112, 0.4598], ["O", "2i", 0.0623, 0.2754, 0.0468], ["O", "2i", 0.1125, 0.992, 0.3726], ["O", "2i", 0.1537, 0.3271, 0.2869], ["O", "2i", 0.2266, 0.4509, 0.7104], ["O", "2i", 0.2831, 0.1201, 0.8795], ["O", "2i", 0.3094, 0.9365, 0.6991], ["O", "2i", 0.3194, 0.7176, 0.2122], ["O", "2i", 0.3769, 0.0586, 0.1324], ["O", "2i", 0.4534, 0.7471, 0.445]], "relaxed_in": "r²SCAN", "starting_structure": "a calculated one from the Materials Project"}, "ground_state": {"method": "r²SCAN", "program": "dft", "energy_above_hull_meV_per_atom": 0, "band_gap_eV": 2.69, "band_gap_with_spin_orbit_eV": 2.39, "magnetic_order": "none"}, "notes_on_the_results": {"notes": ["A uranyl group also absorbs light from about 2.5 eV (Skrodzki et al., 2018, Sci. Rep. 8, 11629), by an excitation within the group, which a band gap leaves out."]}, "run_times": {"this_property": ["HSE06 single point with band energies (29 atoms, 30 k-points, bands at 6 k-points): 3.7 min on 32 vCPUs (AMD EPYC).", "HSE06 single point with band energies (29 atoms, 12 k-points, bands at 4 k-points): 2.8 min on 16 vCPUs (AMD EPYC).", "HSE06+SOC single point with band energies (29 atoms, 12 k-points, bands at 4 k-points): 11 min on 32 vCPUs (AMD EPYC).", "Together these used 8.6 vCPU-hours."]}}